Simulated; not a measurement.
{"formula": "Ca5YSe6", "space_group": "C2/m", "property": "relaxed structure and formation energy", "method": {"name": "r²SCAN+rVV10", "program": "dft"}, "notes": ["A learned potential took the relaxation's first steps, and DFT finished it. No distortion of lower symmetry was looked for, except any that an order of spins or orbitals brings, so the crystal may be unstable against one.", "The hull is built from a list of measured and predicted phases of these elements, in the same method. Most of those were relaxed by a learned potential and then loosely by DFT, which in a few left the potential's cell as it was.", "In our tests the cohesive energies of 22 transition metals missed by 0.4 eV per atom on average, and a compound carries its elements' errors in proportion.", "The states at the Fermi level are averaged over about 0.1 eV.", "A label such as Ca1 counts that element's sites, in the structure's order.", "The formation energy is relative to fcc Ca, hcp Y (ferromagnetic in r²SCAN+rVV10, unlike the real metal; the moments lower that metal by about 40 meV per Y atom) and trigonal Se.", "Our list of phases has no other structure of this formula, so none was compared."], "values": {"formation_energy_eV_per_atom": -2.276, "energy_above_hull_meV_per_atom": 13, "cohesive_energy_eV_per_atom": 4.91, "band_gap_eV": 0.0, "states_at_fermi_level_per_eV_per_atom": 0.21, "unenhanced_sommerfeld_coefficient_mJ_per_K2_per_mol_of_atoms": 0.48, "density_g_per_cm3": 4.19, "volume_Å3_per_atom": 25.2, "magnetic_order": "none", "dimensions_of_bonding": 3, "is_polar": false, "nearest_neighbours_Å": {"Y–Se": 2.89, "Ca–Se": 2.93}, "neighbours": {"Ca1": "6 Se (4 at 2.93 and 2 at 2.97 Å) [CaSe₆ octahedron]", "Ca2": "6 Se (2 at 2.93, 2 at 2.94 and 2 at 2.96 Å) [CaSe₆ octahedron]", "Ca3": "6 Se at 2.94 Å [CaSe₆ octahedron]", "Y": "6 Se at 2.89 Å [YSe₆ octahedron]", "Se1": "1 Y at 2.89 Å and 5 Ca (4 at 2.94 and 1 at 2.97 Å)", "Se2": "1 Y at 2.89 Å and 5 Ca (2 at 2.93, 2 at 2.94 and 1 at 2.96 Å)"}, "lowest_mixture_of_other_formulas": [{"formula": "CaSe", "space_group": "Fm-3m", "share_of_atoms": 0.75, "formation_energy_eV_per_atom": -2.337, "structure_is_from": "the Materials Project"}, {"formula": "CaY2Se3", "space_group": "P-3m1", "share_of_atoms": 0.25, "formation_energy_eV_per_atom": -2.143, "structure_is_from": "OQMD"}], "energy_above_that_mixture_meV_per_atom": 13}, "structure": {"cell": {"a": 7.183, "b": 12.437, "c": 7.181, "beta": 109.49}, "sites": [["Ca", "2a", 0, 0, 0], ["Ca", "4g", 0, 0.3321, 0], ["Ca", "4h", 0, 0.1665, 0.5], ["Y", "2d", 0, 0.5, 0.5], ["Se", "4i", 0.2541, 0, 0.7476], ["Se", "8j", 0.2468, 0.3356, 0.7472]], "relaxed_in": "r²SCAN+rVV10", "before_relaxation": {"source": "a calculated one from the Alexandria database", "space_group": "C2/m", "cell": {"a": 7.245, "b": 12.546, "c": 7.248, "beta": 109.47}, "sites": [["Ca", "2a", 0, 0, 0], ["Ca", "4g", 0, 0.3322, 0], ["Ca", "4h", 0, 0.1665, 0.5], ["Y", "2d", 0, 0.5, 0.5], ["Se", "4i", 0.2544, 0, 0.7472], ["Se", "8j", 0.2465, 0.3359, 0.7471]]}}, "notes_on_the_results": {"notes": ["Through their 6 Se, Ca1 and Ca2 each share edges with 10 Ca and 2 Y, and corners with 4 Ca (Ca–Se–Ca 178°) and 2 Y. Through its 6 Se, Ca3 shares edges with 9 Ca and 3 Y, and corners with 6 Ca (Ca–Se–Ca 178°). Through its 6 Se, Y shares edges with 12 Ca, and corners with 6 Ca.", "The relaxed crystal is itself among the listed phases, one from Alexandria.", "No lower state came from starting with parallel spins.", "Its Fermi level lies about 0.7 eV above a gap of about 2.2 eV, with 1 electron between them for every 12 atoms."], "on_the_method": {"known_error": "On compounds with a large volume per atom in our tests, it missed measured formation enthalpies by 0.06 eV per atom and volumes by 1.7% on average. Its competing phases and elements may have used any of our builds. Put on one zero, their energies agreed within 0.13 meV per atom in nine of ten, but about one magnetic run in fifty ended in another state."}}, "run_times": {"relaxation_and_ground_state": ["The learned potential PET-MAD, first guess at the structure, which DFT may not use (12 atoms): 10 s on 4 vCPUs (AMD EPYC).", "r²SCAN+rVV10 single point (12 atoms, 32 k-points, spin-polarised): 18 s on 4 vCPUs (AMD EPYC).", "r²SCAN+rVV10 single point, 4 runs (12 atoms): from 6 s to 12 s (both of those: 5×5×5 k-mesh, spin-polarised, light settings) on 16 vCPUs (AMD EPYC), summing to 38 s.", "r²SCAN+rVV10 relaxation (12 atoms, 5×5×5 k-mesh, 5 steps): 13 s on 16 vCPUs (AMD EPYC).", "r²SCAN+rVV10 single point with band energies (12 atoms, 180 k-points, bands at 241 k-points): 19 s on 16 vCPUs (AMD EPYC).", "Together these used 21 vCPU-minutes."]}}